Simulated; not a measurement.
{"formula": "Ca3YHf2As6", "space_group": "C2/m", "property": "optical response and colour of a metal", "method": {"name": "r²SCAN", "program": "dft", "known_error": "In our tests on 21 metals, its reflectance near 633 nm missed the measured one by 4 percentage points in the median, but by 19 to 28 in copper, TiN and AuAl₂, and in an earlier test by 38 in VN."}, "notes": ["The spectrum is that of independent particles, without local fields or spin–orbit coupling. The free electrons' damping isn't calculated, but taken as 0.1 eV. The transitions between bands are smeared by 0.1 eV, and their lifetimes, which would smooth peaks and dips, are left out.", "A reflectance is a flat surface's at normal incidence, and the colour is that of its mirror reflection in daylight. They and ε are means over polarisations. The film is free-standing and has that mean ε, and the sunlight is AM1.5G. The sphere is far smaller than the wavelength, and a value for a range is a mean over photon energy. The dip is the lowest clear local minimum from 390 to 750 nm, and its place is only rough.", "The lowest plasmon is taken as the first energy at which ε₁ rises through zero with an ε₂ under 2, or under 5 if that zero is sharp. The strongest peak of energy loss can lie far higher. Over 8 eV ε₁ often grazes zero, so the plasmon can be many eV wide, and another zero could have counted. Its energy hasn't been tested against measurement."], "structure": {"cell": {"a": 6.944, "b": 12.03, "c": 7.195, "beta": 108.83}, "sites": [["Ca", "2a", 0, 0, 0], ["Ca", "4g", 0, 0.3372, 0], ["Y", "2d", 0, 0.5, 0.5], ["Hf", "4h", 0, 0.1675, 0.5], ["As", "4i", 0.2281, 0, 0.7263], ["As", "8j", 0.2501, 0.1736, 0.2723]], "relaxed_in": "r²SCAN", "starting_structure": "a calculated one from the Alexandria database"}, "values": {"unscreened_plasma_energy_of_free_electrons_eV": 2.64, "least_unscreened_plasma_energy_over_polarisations_eV": 2.1, "polarisation_of_plasmon_and_onset": "in the direction in which the crystal conducts best", "lowest_plasmon_eV": 16.25, "interband_onset_eV": null, "reflectance_percent": {"450 nm": 30, "550 nm": 41, "633 nm": 40, "650 nm": 40}, "permittivity_at_633_nm": {"ε1": 6.1, "ε2": 12}, "dip_in_reflectance": {"wavelength_nm": 410, "reflectance_percent": 26}, "interband_ε2": {"0.5 eV": 13, "0.75 eV": 12, "1 eV": 6.3, "1.25 eV": 7.6, "1.5 eV": 14, "2 eV": 12, "3 eV": 5.5, "5 eV": 10}, "colour_CIELAB": {"L*": 70, "a*": -6, "b*": 11, "C*": 13}, "sunlight_absorbed_by_an_opaque_piece_percent": 61, "daylight_through_a_10_nm_film_percent": 37, "width_of_hyperbolic_range_eV": 0.0, "absorption_of_a_small_sphere_in_water_um2_per_um3": {"400 to 700 nm": 18, "700 to 1350 nm": 5.8}, "mean_interband_ε2_from_800_to_2500_nm": 10}, "ground_state": {"method": "r²SCAN", "program": "dft", "energy_above_hull_meV_per_atom": 27, "magnetic_order": "none"}, "notes_on_the_results": {"notes": ["The free electrons' plasma energy is 2.64 eV (2.9 along a, 2.9 along b and 2.1 perpendicular to the ab plane). The plasmon is given for light polarised in the direction in which the crystal conducts best. That polarisation's ε₁ first rises through zero at 0.91 eV, but with an ε₂ of 9.9 that is too damped to count as a plasmon. The lowest zero that is sharp, or has little loss, is the plasmon at 16.25 eV.", "Up to 8 eV, the mean ε₂ of the transitions between bands has local peaks of 15 at 0.6 eV, 14 at 1.6 eV and 10 at 5.3 eV. For light polarised in the direction in which the crystal conducts best, the ε₂ of the transitions between bands is already over 1 at 0.3 eV, the lowest energy that is looked at, so no onset is given. A clear window, in which it stays under 1 just above the plasmon, is looked for only where the plasmon lies under 5 eV.", "At 633 nm, depending on the polarisation, the reflectance runs from 35 to 42%, a contrast of 7 points.", "Between 0.5 and 5 eV, a small sphere of it in water absorbs with its most prominent peak at 2.68 eV, where its cross-section for each volume is 28 μm² per μm³ and ε is −0.18 + 6.3i for the polarisation that absorbs most. By 5 eV that cross-section has risen further, to 38. The sphere's plasmon needs ε₁ near −3.5 and a small ε₂.", "From 0.44 eV to 0.92 eV, ε₁ is negative for one polarisation and positive for another, and that is the widest of several such stretches. But to count as hyperbolic it has to be larger in size than ε₂ in both, and no such range is 0.05 eV wide. Within that stretch it comes nearest at 0.53 eV, where ε is −7.1 + 21i along b and 3.4 + 15i perpendicular to the ab plane."]}, "run_times": {"this_property": ["r²SCAN single point with independent-particle optics (12 atoms, 240 k-points, 202 bands, k·p interpolation between the k-points): 89 s on 16 vCPUs (AMD EPYC)."]}}